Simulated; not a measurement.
{"formula": "V3B4", "space_group": "Immm", "property": "vacancy", "of": {"defect": "B vacancy", "site": ["B", "4i", 0, 0, 0.4344], "charge": 0}, "method": {"name": "r²SCAN supercell, relaxed in a fixed cell", "program": "dft", "known_error": "In 25 pure metals the vacancy's energy was 0.3 eV from the measured one on average and up to 1.1 eV off; no alloy or metallic compound was checked, and of magnetic compounds only two oxides, whose O vacancies were 0.3 and 0.9 eV too high."}, "notes": ["It is in a supercell of 91 atoms that repeats every 10.0 Å.", "In the compound the chemical potential of B is at most its element's, and wherever it is lower, the vacancy costs less by as much.", "An element's sites are numbered in the order in which the structure lists them."], "values": {"formation_energy_with_its_atom_put_in_its_element_eV": 1.83, "the_same_with_no_atom_moved_eV": 1.9, "element_as": "α-rhombohedral B (space group R-3m)", "change_of_net_moment_muB": 0.0}, "structure": {"cell": {"a": 2.967, "b": 3.025, "c": 13.155}, "sites": [["V", "2a", 0, 0, 0], ["V", "4j", 0.5, 0, 0.1875], ["B", "4i", 0, 0, 0.4344], ["B", "4j", 0.5, 0, 0.3633]], "relaxed_in": "r²SCAN", "starting_structure": "a calculated one from the Materials Project"}, "ground_state": {"method": "r²SCAN", "program": "dft", "energy_above_hull_meV_per_atom": 0, "magnetic_order": "none"}, "notes_on_the_results": {"notes": ["Of the sites that DFT relaxed, the cheapest is B1.", "Relaxing moves the nearest atoms: 3 B by 0.02 Å inwards on average.", "A learned potential (PET-OMat) gave DFT its first guesses, and found no other low minimum by pushing the atoms around this vacancy. Also relaxed: B2, 0.70 eV higher (its largest move is B's 0.04 Å)."]}, "run_times": {"this_property": ["The learned potential PET-OMat, relaxations of a supercell with a vacancy (90 atoms, 2 defect positions): 69 s on 16 vCPUs (AMD EPYC).", "r²SCAN relaxation in a fixed cell, 3 runs (3×3×3 k-mesh): from 3.2 min (91 atoms, 3 steps) to 5.0 min (90 atoms, 4 steps) on 16 vCPUs (AMD EPYC), summing to 12 min.", "r²SCAN single point, 8 runs: from 29 s (7 atoms, 2,496 k-points) to 5.3 min (90 atoms, 192 k-points) on 16 vCPUs, summing to 21 min.", "r²SCAN single point (7 atoms, 351 k-points): 8 s on 4 vCPUs (AMD EPYC).", "Together these used 9.1 vCPU-hours.", "Its runs, timed or not, include those on the perfect crystal, but not any shared ones behind its element's energy."]}}